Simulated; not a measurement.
{"formula": "Mg6In12Sn", "space_group": "R-3m", "property": "plasma frequency and Fermi velocity", "method": {"name": "r²SCAN", "program": "The DFT code and BoltzTraP2 26.3.1", "known_error": "In our tests on 28 metals, its plasma frequencies missed the measured ones by 13% in the median and were mostly too high, most of all in the magnets Fe and FeSn, at 1.7 and 2.6 times the measured."}, "notes": ["BoltzTraP2 interpolated the bands from 8119 irreducible k-points. The sums over the Fermi surface are at 300 K, without spin–orbit coupling. The plasma frequency is Drude's, unscreened. All electrons are taken to have one mean free path λ, which isn't calculated. Correlations that make electrons heavier are left out."], "structure": {"cell": {"a": 13.453, "c": 9.242}, "sites": [["Mg", "18h", 0.0893, 0.9107, 0.76], ["In", "18f", 0.2719, 0, 0], ["In", "18h", 0.1197, 0.8803, 0.4382], ["Sn", "3a", 0, 0, 0]], "relaxed_in": "r²SCAN", "starting_structure": "a calculated one from the Alexandria database"}, "values": {"plasma_frequency_eV": 5.1, "rms_fermi_velocity_1e5_m_per_s": 7.62, "resistivity_times_mean_free_path_1e-16_ohm_m2": 15.2, "lowest_plasma_frequency_eV": 4.9, "highest_plasma_frequency_eV": 5.2, "resistivity_times_mean_free_path_along_best_axis_1e-16_ohm_m2": 14.9, "resistivity_times_mean_free_path_along_worst_axis_1e-16_ohm_m2": 16.0}, "ground_state": {"method": "r²SCAN", "program": "dft", "energy_above_hull_meV_per_atom": 96, "magnetic_order": "none"}, "notes_on_the_results": {"notes": ["The plasma frequency is 5.20 eV in the ab plane and 4.90 along c, with a root mean square of 5.10. On their own k-mesh, these sums have 0.44 states per eV and atom at the Fermi level.", "The resistivity times λ is 14.9 × 10⁻¹⁶ Ω m² in the ab plane and 16.0 along c, with a harmonic mean of 15.2."]}, "run_times": {"this_property": ["r²SCAN single point with band energies, 19 runs (19 atoms, 5×5×5 k-mesh): from 15 s (bands at 27 k-points) to 6.5 min (bands at 1,353 k-points) on 16 vCPUs, summing to 42 min.", "BoltzTraP2, band interpolation and Boltzmann transport, 6 runs (19 atoms): from 6 s (11 bands, 27 irreducible k-points) to 65 s (11 bands, 2,706 irreducible k-points) on 4 vCPUs (AMD EPYC), summing to 1.9 min.", "BoltzTraP2, band interpolation and Boltzmann transport (19 atoms, 11 bands, 8,119 irreducible k-points): 4.3 min on 32 vCPUs (AMD EPYC).", "Together these used 14 vCPU-hours."]}}